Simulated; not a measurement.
{"formula": "Y2Sc2Ga2O", "space_group": "I4/mmm", "property": "Bader charges", "method": {"name": "r²SCAN, with Bader's analysis of the density", "program": "our DFT code", "known_error": "In our tests on over 100 crystals, our DFT code's and VASP's mean charges of an element differed by 0.01 e in the median, and by about 0.3 e at most, in perchlorates, where our DFT code's match a calculation with all the electrons."}, "notes": ["A Bader charge is not an oxidation state: in a salt it's usually smaller, and in an alloy it also counts how the atoms share the space.", "Our own script averages the atoms' charges, and gives any maximum of the density on a bond between two like atoms of a non-metal or metalloid to those atoms.", "Electrons between the atoms, as in an electride, count as an atom's unless the density has a maximum there."], "structure": {"cell": {"a": 4.295, "c": 15.4}, "sites": [["Y", "4e", 0, 0, 0.1685], ["Sc", "4c", 0, 0.5, 0], ["Ga", "4e", 0, 0, 0.3693], ["O", "2a", 0, 0, 0]], "relaxed_in": "r²SCAN", "starting_structure": "a calculated one from the Alexandria database"}, "values": {"mean_charges_e": {"Y": 1.62, "Sc": 1.47, "Ga": -2.32, "O": -1.53}, "mean_basin_volumes_Å3": {"Y": 17.9, "Sc": 11.4, "Ga": 35.6, "O": 12.2}}, "ground_state": {"method": "r²SCAN", "program": "our DFT code", "energy_above_hull_meV_per_atom": 0, "magnetic_order": "none"}, "run_times": {"this_property": ["Our DFT code, r²SCAN single point with Bader charges (7 atoms, 800 k-points): 18 s on 4 vCPUs (AMD EPYC)."]}}